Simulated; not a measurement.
{"formula": "Cs3MoF7", "space_group": "P4/mbm", "property": "magnetic ordering temperature, exchange couplings and magnons", "method": {"name": "r²SCAN+U (U = 2.7 eV on Mo) fit to collinear orders' energies, with a classical Monte Carlo", "program": "The DFT code and UppASD 6.0.2", "known_error": "On oxides and fluorides with a U it was mostly too low, and came within a quarter of the measured ordering temperature for 7 of 9 in our first test but only 1 of 11 in a second, where it gave 0.1 to 2 times the measured one, and it was far too high for a ferromagnetic iodide."}, "notes": ["These values belong to the calculated collinear order, which may well not be the real one, and another order would have others.", "The couplings are from the energies of collinear orders, with the relaxed crystal held. 13 runs were made, in cells of up to 44 atoms. The k-meshes have 12 to 24 points.", "The remaining notes are on the crystal's structure and ground state.", "The gap in r²SCAN+U may be too narrow, but a U on Mo or W can also open a gap in a crystal that is really a metal.", "r²SCAN+U can choose the wrong magnetic order, or give one to a crystal that really has none."], "caution": "The crystal's structure or ground state is in some doubt; see the notes after the results.", "values": {"curie_temperature_K": null}, "structure": {"cell": {"a": 8.554, "c": 6.306}, "sites": [["Cs", "2a", 0, 0, 0], ["Cs", "4h", 0.1921, 0.6921, 0.5], ["Mo", "2d", 0, 0.5, 0], ["F", "2b", 0, 0, 0.5], ["F", "4g", 0.1661, 0.6661, 0], ["F", "8k", 0.3885, 0.8885, 0.2219]], "relaxed_in": "r²SCAN+U (U = 2.7 eV on Mo)", "starting_structure": "a calculated one from the Alexandria database"}, "ground_state": {"method": "r²SCAN+U", "program": "dft", "energy_above_hull_meV_per_atom": 1, "magnetic_order": "ferromagnetic", "kind_of_order_is_decided_in_this_method": false}, "notes_on_the_results": {"notes": ["They are fitted to E = −Σ J e·e over pairs of unit vectors, so a positive J favours parallel spins. There are 4 couplings, out to 8.7 Å, which take in those of longer bonds. The fit misses the energies by 0.00 meV per spin, where those energies span 0.02 meV per spin. The spins are Mo 2.0 μB, by the orders' net moments.", "No coupling reaches 0.01 meV, so its spins are as good as free, and there are no values.", "The remaining notes are on the crystal's structure and ground state.", "The magnetic order is undecided, since the lowest states are too close to rank with confidence."]}, "run_times": {"this_property": ["r²SCAN+U single point, 2 runs (22 atoms, 24 k-points, spin-polarised): 27 to 32 s each on 4 vCPUs (Intel Xeon).", "r²SCAN+U single point, 11 runs (44 atoms, spin-polarised): from 8 s (18 k-points) to 30 s (12 k-points) on 16 vCPUs, summing to 3.2 min.", "Together these used 55 vCPU-minutes."]}}